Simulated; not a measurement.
{"formula": "Cs2RuBr5Cl", "space_group": "I4mm", "property": "magnetic ordering temperature, exchange couplings and magnons", "method": {"name": "r²SCAN+rVV10 fit to collinear orders' energies, with a classical Monte Carlo", "program": "The DFT code and UppASD 6.0.2", "known_error": "On insulators in our tests, it came within a quarter of the measured ordering temperature for 8 of 17, and was mostly too high."}, "notes": ["The couplings are from the energies of collinear orders, with the relaxed crystal held. 10 runs were made, in cells of up to 36 atoms. The k-meshes have 16 to 36 points.", "The Curie–Weiss temperature is much rougher than an ordering temperature, and can have the wrong sign where couplings compete.", "With the same couplings, quantum spins S would have mean-field and Curie–Weiss temperatures (S + 1)/S times as large as these classical ones.", "The remaining notes are on the crystal's structure and ground state.", "Without a U, the gap in r²SCAN+rVV10 of a compound with moments on an open d shell can be several times too narrow.", "r²SCAN+rVV10 can choose the wrong magnetic order, or give one to a crystal that really has none."], "caution": "Some of these results are doubtful; see the notes after them.", "values": {"neel_temperature_K": null}, "structure": {"cell": {"a": 7.527, "c": 10.282}, "sites": [["Cs", "4b", 0, 0.5, 0], ["Ru", "2a", 0, 0, 0.2492], ["Br", "2a", 0, 0, 0.4892], ["Br", "8c", 0.2362, 0.2362, 0.2499], ["Cl", "2a", 0, 0, 0.0234]], "relaxed_in": "r²SCAN+rVV10", "starting_structure": "a calculated one from the Alexandria database"}, "ground_state": {"method": "r²SCAN+rVV10", "program": "dft", "energy_above_hull_meV_per_atom": 3, "magnetic_order": "antiferromagnetic"}, "notes_on_the_results": {"notes": ["The fit is too poor for any of the figures below to be given as a value. Such a misfit comes from couplings of more than two spins, from orbitals that are filled differently in different orders, or from longer couplings than could be fitted.", "They are fitted to E = −Σ J e·e over pairs of unit vectors, so a positive J favours parallel spins. There are 2 couplings, out to 7.5 Å, which take in those of longer bonds. Of the couplings, 1 is too small to tell from none, and taken as none. The fit misses the energies by 1.6 meV per spin, where those energies span 9.1 meV per spin. The spins are Ru 2.0 μB, by the orders' net moments.", "The chief couplings in meV, each with the first atom's number of such neighbours and how their spins lie: Ru–Ru −0.85 (8 at 7.40 Å, opposed).", "All of one atom's couplings add up to: Ru +6.79 meV. In such a sum each counts as positive where it favours this order. In the model, parallel spins lie 6.8 meV per spin above this order, with the structure held.", "In the model this order is stable against every small turn, so no spiral, canting or other order lies lower.", "In a classical Monte Carlo (UppASD) it orders at 20 K, against 26 K in mean field. The Curie–Weiss temperature is −26 K for these classical spins.", "Magnons, by UppASD's linear spin-wave theory without anisotropy: their band is 6.8 meV wide, and long waves travel at 5.3 km/s in the fastest direction and 3.9 in the slowest.", "The remaining notes are on the crystal's structure and ground state.", "The ground state leaves out spin–orbit coupling, which is strong on Ru, and can change or remove the moments, and with them the order and any gap."]}, "run_times": {"this_property": ["r²SCAN+rVV10 single point, 2 runs (18 atoms, 36 k-points, spin-polarised): 45 to 62 s each on 4 vCPUs (Intel Xeon).", "r²SCAN+rVV10 single point, 8 runs (spin-polarised): from 8 s (18 atoms, 32 k-points) to 75 s (36 atoms, 16 k-points) on 16 vCPUs (Intel Xeon), summing to 4.9 min.", "UppASD, classical Heisenberg Monte Carlo temperature scan with the model's ground state and spin waves (2 spins and 8 couplings per cell, supercells of some thousands of spins): 17 s on 16 vCPUs (AMD EPYC).", "Together these used 90 vCPU-minutes."]}}